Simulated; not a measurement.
{"formula": "MgPdF6", "space_group": "R-3", "property": "Seebeck coefficient against doping and temperature", "of": {"carriers": "electrons"}, "method": {"name": "Boltzmann equation at a constant relaxation time, on r²SCAN's bands with spin–orbit coupling", "program": "The DFT code and BoltzTraP2 26.3.1"}, "notes": ["BoltzTraP2 interpolated the bands from 83 k-points that symmetry leaves distinct, and misses further points near the edges by about 1 meV.", "Each mass is that of one parabolic band with as many electrons and the same conductivity or Seebeck coefficient.", "The values without an axis are for grains of all orientations side by side.", "While one sign of carrier conducts, the coefficient depends on how the relaxation time changes with energy, and not on its length. The second set of values has scattering in proportion to the density of states, which in doped crystals missed measurements by more, nearly always falling short, and sometimes had the wrong sign.", "Doping only moves the Fermi level in the static crystal's bands, which is crude at 10²¹ per cm³. Phonon drag and polarons are left out, and whether the crystal can be so doped or so heated isn't calculated.", "The remaining notes are on the crystal's structure and ground state.", "In our tests on compounds of Rh, Ir, Pd, Pt or Au with oxygen or a halogen, the gap in r²SCAN was typically 30 to 50% narrower than HSE06's, which may itself be too wide."], "caution": "Some of these results are doubtful; see the notes after them.", "structure": {"cell": {"a": 4.953, "c": 13.546}, "sites": [["Mg", "3a", 0, 0, 0], ["Pd", "3b", 0, 0, 0.5], ["F", "18f", 0.009, 0.3634, 0.2488]], "relaxed_in": "r²SCAN", "starting_structure": "a measured one from the Crystallography Open Database"}, "values": {"net_doping_per_cm3": [1e+18, 1e+19, 1e+20, 1e+21], "seebeck_coefficient_microvolt_per_K": {"300 K": [-807, -608, -410, -214], "600 K": [-857, -659, -460, -261], "900 K": [-879, -680, -482, -282]}, "seebeck_coefficient_with_scattering_by_density_of_states_microvolt_per_K": {"300 K": [-762, -564, -366, -173], "600 K": [-832, -633, -435, -237], "900 K": [-861, -662, -464, -265]}, "seebeck_coefficient_by_axis_microvolt_per_K": {"a": {"300 K": [-814, -616, -418, -221], "600 K": [-858, -660, -461, -262], "900 K": [-876, -678, -479, -279]}, "c": {"300 K": [-800, -602, -404, -207], "600 K": [-857, -658, -460, -261], "900 K": [-881, -682, -484, -285]}}, "conductivity_over_relaxation_time_1e18_per_ohm_m_s": {"300 K": [0.0036, 0.036, 0.35, 3.3], "600 K": [0.0021, 0.021, 0.21, 2.0], "900 K": [0.0014, 0.014, 0.14, 1.4]}, "conductivity_over_relaxation_time_by_axis_1e18_per_ohm_m_s": {"a": {"300 K": [0.0025, 0.025, 0.25, 2.4], "600 K": [0.0016, 0.016, 0.15, 1.5], "900 K": [0.001, 0.01, 0.1, 1.0]}, "c": {"300 K": [0.0056, 0.056, 0.56, 5.2], "600 K": [0.0033, 0.033, 0.32, 3.1], "900 K": [0.0022, 0.022, 0.22, 2.1]}}, "fermi_level_above_the_conduction_band_bottom_eV": {"300 K": [-0.19, -0.13, -0.07, -0.01], "600 K": [-0.44, -0.32, -0.2, -0.07], "900 K": [-0.7, -0.52, -0.34, -0.16]}, "conductivity_mass_in_electron_masses": {"300 K": [7.9, 7.9, 8.0, 8.5], "600 K": [13, 13, 13, 14], "900 K": [20, 20, 20, 21]}, "seebeck_mass_in_electron_masses": {"300 K": [11, 11, 11, 11], "600 K": [8.4, 8.4, 8.3, 8.0], "900 K": [6.6, 6.6, 6.5, 6.3]}, "highest_power_factor_over_relaxation_time_1e10_W_per_m_K2_s": {"300 K": 15, "600 K": 14, "900 K": 11}, "doping_at_that_power_factor_per_cm3": {"300 K": 1e+21, "600 K": 1e+21, "900 K": 1e+21}, "seebeck_coefficient_at_that_power_factor_microvolt_per_K": {"300 K": -214, "600 K": -261, "900 K": -282}, "gap_of_these_bands_eV": 2.45}, "ground_state": {"method": "r²SCAN", "program": "dft", "energy_above_hull_meV_per_atom": 0, "magnetic_order": "none"}, "notes_on_the_results": {"notes": ["The electrons are so heavy that they may hop rather than move in bands, which the calculation assumes.", "The bands have a gap of 2.45 eV, against a gap of 2.45 eV without spin–orbit coupling.", "Within 0.3 eV of their bottom, the conduction bands have minima at the zone-boundary point k = (0, 0.5, 1) (3 valleys) and at the zone-boundary point k = (0, 0, 1.5) (one valley, 0.15 eV higher). Here k is in the reciprocal axes of the conventional cell. Valleys with a barrier of under 15 meV between them count as one.", "The highest power factor is sought among the dopings of 10¹⁷ to 10²¹ per cm³ that give the coefficient the carriers' own sign, and leave the Fermi level within 0.5 eV of the gap. At 300, 600 and 900 K it is still rising at one of those limits."], "on_the_method": {"known_error": "In our only tests with gaps over 1 eV in r²SCAN, on three oxides and TiCoSb, whose gaps reach 2.2 eV, it fell short of all 14 measured coefficients, typically by a third."}}, "run_times": {"this_property": ["r²SCAN+SOC single point with band energies, 2 runs (8 atoms, 100 k-points): 7 s (bands at 74 k-points) and 9 s (bands at 33 k-points) on 16 vCPUs (AMD EPYC).", "BoltzTraP2, band interpolation and Boltzmann transport (8 atoms, 5 bands, 83 irreducible k-points): 8 s on 4 vCPUs (Intel Xeon).", "BoltzTraP2, band interpolation and search for valleys (8 atoms, 5 bands, 83 irreducible k-points): 3 s on 4 vCPUs (Intel Xeon).", "Together these used 5.0 vCPU-minutes."]}}